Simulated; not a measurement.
{"formula": "Cr3MnAl2", "space_group": "P4mm", "property": "electric field gradients and quadrupole couplings", "method": {"name": "r²SCAN", "program": "dft", "known_error": "In our tests on 74 crystals, none a known magnet or with a U, 83 quadrupole couplings lay typically 10% from the measured ones, but small ones can be far off, and in four salts with nearly degenerate d orbitals Fe's Mössbauer splittings were mostly 1.6 to 3 times too large."}, "notes": ["The gradients are for atoms at rest. Vzz is the tensor's principal value of largest size. A coupling is the size of eQVzz/h, for the isotope's tabulated quadrupole moment Q (Stone, IAEA, INDC(NDS)-0833, 2021). A site's number counts its element's sites in the structure's order.", "The gradients are those of the magnetic state, whose order, uneven filling of the orbitals or slight distortion can give a site a gradient or an asymmetry that the structure's symmetry forbids. Where it makes a site's atoms differ, the largest is given. An NQR line leaves out the hyperfine field of that order, which would split it.", "The remaining notes are on the crystal's structure and ground state.", "r²SCAN puts the magnetic metals Cr, Fe and Co too low in energy beside many of their compounds, so one that has been made can seem unstable, most of all where that element is among its competing phases.", "r²SCAN can give a metal moments that are too large, or that the real one lacks, and can choose the wrong order.", "r²SCAN's large moments on Cr made several metals' volumes over 5% too large in our tests."], "caution": "Some of these results are doubtful; see the notes after them.", "structure": {"cell": {"a": 3.049, "c": 8.81}, "sites": [["Cr", "1a", 0, 0, 0], ["Cr", "1a", 0, 0, 0.348], ["Cr", "1b", 0.5, 0.5, 0.4979], ["Mn", "1b", 0.5, 0.5, 0.8444], ["Al", "1a", 0, 0, 0.6728], ["Al", "1b", 0.5, 0.5, 0.1743]], "relaxed_in": "r²SCAN", "starting_structure": "a calculated one from the Materials Project"}, "values": {"sites": {"Cr1": {"Vzz_1e21_V_per_m2": -1.49, "asymmetry": 0.0, "isotope": "53Cr", "quadrupole_coupling_size_MHz": 5.4, "highest_NQR_line_MHz": 2.7}, "Cr2": {"Vzz_1e21_V_per_m2": -1.13, "asymmetry": 0.0, "isotope": "53Cr", "quadrupole_coupling_size_MHz": 4.1, "highest_NQR_line_MHz": 2.05}, "Cr3": {"Vzz_1e21_V_per_m2": -1.12, "asymmetry": 0.0, "isotope": "53Cr", "quadrupole_coupling_size_MHz": 4.07, "highest_NQR_line_MHz": 2.04}, "Mn": {"Vzz_1e21_V_per_m2": -0.53, "asymmetry": 0.0, "isotope": "55Mn", "quadrupole_coupling_size_MHz": 4.24, "highest_NQR_line_MHz": 1.27}, "Al1": {"Vzz_1e21_V_per_m2": -0.57, "asymmetry": 0.0, "Vzz_axis": "along c (towards a neighbouring Cr)", "isotope": "27Al", "quadrupole_coupling_size_MHz": 2.04, "highest_NQR_line_MHz": 0.611}, "Al2": {"Vzz_1e21_V_per_m2": -0.44, "asymmetry": 0.0, "Vzz_axis": "along c (along its bonds to Cr and Mn)", "isotope": "27Al", "quadrupole_coupling_size_MHz": 1.55, "highest_NQR_line_MHz": 0.465}}}, "ground_state": {"method": "r²SCAN", "program": "dft", "energy_above_hull_meV_per_atom": 49, "magnetic_order": "ferrimagnetic"}, "notes_on_the_results": {"notes": ["By Löwdin's projections, Al1's p orbital along the axis of Vzz holds 0.94 electrons, and the two across it 0.84 each on average; Al2's p orbital along the axis of Vzz holds 0.91 electrons, and the two across it 0.81 each on average. These counts move charge from anions to cations, so they compare only between sites with like neighbours, and to about 0.03 electron. In our tests an imbalance of under 0.2 electron followed the gradient poorly.", "At Cr1, Cr2, Cr3 and Mn, a coarser mesh of k-points may change the gradient by up to a quarter, or by 0.04 × 10²¹ V/m² where it is small."]}, "run_times": {"this_property": ["r²SCAN single point with electric field gradients, 2 runs (6 atoms, spin-polarised): 38 s (2,250 k-points) and 66 s (4,704 k-points) on 16 vCPUs (AMD EPYC).", "r²SCAN single point (6 atoms, 1,024 k-points, spin-polarised): 69 s on 4 vCPUs (AMD EPYC).", "Together these used 32 vCPU-minutes."]}}